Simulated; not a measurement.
{"series": "Al in the voids of amorphous W–N", "what_changes": "the share of N", "about": "These values are gathered from the members' own records, and the series may have further members that aren't given here. A pair of members is compared in the methods that have both. The methods disagree on it if two put it in opposite orders, each by more than any stated margin, and it's otherwise too close to tell if one is within that margin. Signs are counted likewise. A percentage is null where the mean size is within the margin. Agreement between methods doesn't show that they're right.", "quantities": [{"quantity": "the mean solution energy of an extra atom that was put into a void, against its element, in eV", "methods_and_checks": ["Plane-wave PAW DFT, on paths that a learned potential proposed, in cells of 100 to 120 atoms that learned potentials quenched. The other methods are single points on them, and PBEsol's and RPBE's are scaled to their own volumes. This missed its check. It rests on three loose measurements of Cu's activation energy, with a mark of 25% on average. The last probably includes the energy of solution, and our mean top over the element is 58% under it. We found no value that we could use for amorphous Ta–N, Ta–Si–N, Ti–Si–N, W–N or a carbide. In 32 scored cases in metallic glasses the same barrier was on average 53% off, and too low in all. So these single hops' barriers and rates shouldn't be taken for those of long-range diffusion. No solution energy was checked. Sites differ, so in nitrides and carbides a case's mean solution energy has a standard error of about 0.24 eV (34% of its typical size), and its mean barrier one of 0.23 eV (18%). In other hosts those are 0.16 eV (26%) and 0.18 eV (16%)."], "members": [{"member": "amorphous W₄N", "note": "Its record has doubts on 1 of 6 places.", "r²SCAN": 0.43, "PBEsol": 0.4, "RPBE": 0.49}, {"member": "amorphous W₂N", "note": "In 2 of 6 places it took a host atom's site. Its record has doubts on 4 of 6 places.", "PBEsol": -0.16, "RPBE": 0.15}, {"member": "amorphous WN", "note": "In 1 of 6 places it took a host atom's site. Its record has doubts on 2 of 6 places.", "PBEsol": -0.93, "RPBE": -0.4}]}, {"quantity": "the mean barrier of the lowest single hop that was found from where it came to rest, in eV", "methods_and_checks": ["Plane-wave PAW DFT, on paths that a learned potential proposed, in cells of 100 to 120 atoms that learned potentials quenched. The other methods are single points on them, and PBEsol's and RPBE's are scaled to their own volumes. This missed its check. It rests on three loose measurements of Cu's activation energy, with a mark of 25% on average. The last probably includes the energy of solution, and our mean top over the element is 58% under it. We found no value that we could use for amorphous Ta–N, Ta–Si–N, Ti–Si–N, W–N or a carbide. In 32 scored cases in metallic glasses the same barrier was on average 53% off, and too low in all. So these single hops' barriers and rates shouldn't be taken for those of long-range diffusion. No solution energy was checked. Sites differ, so in nitrides and carbides a case's mean solution energy has a standard error of about 0.24 eV (34% of its typical size), and its mean barrier one of 0.23 eV (18%). In other hosts those are 0.16 eV (26%) and 0.18 eV (16%)."], "members": [{"member": "amorphous W₄N", "note": "Its record has doubts on 1 of 6 places.", "r²SCAN": 1.47, "PBEsol": 1.48, "RPBE": 1.36}, {"member": "amorphous W₂N", "note": "In 2 of 6 places it took a host atom's site. Its record has doubts on 4 of 6 places.", "r²SCAN": 1.77, "PBEsol": 1.78, "RPBE": 1.6}, {"member": "amorphous WN", "note": "In 1 of 6 places it took a host atom's site. Its record has doubts on 2 of 6 places.", "r²SCAN": 1.46, "PBEsol": 1.46, "RPBE": 1.28}], "agreement": {"all methods": {"on_each_member's_sign": {"agree": 3, "disagree": 0}, "on_each_pair's_order": {"agree": 2, "disagree": 0, "too_close_to_tell": 1}}, "PBEsol against r²SCAN": {"on_each_member's_sign": {"agree": 3, "disagree": 0}, "on_each_pair's_order": {"agree": 2, "disagree": 0, "too_close_to_tell": 1}, "mean_difference": 0.00667, "mean_absolute_difference_as_percent_of_the_mean_size": 0.4, "mean_absolute_difference_in_changes_between_members_as_percent_of_their_mean_size": 3.2}, "RPBE against r²SCAN": {"on_each_member's_sign": {"agree": 3, "disagree": 0}, "on_each_pair's_order": {"agree": 2, "disagree": 0, "too_close_to_tell": 1}, "mean_difference": -0.153, "mean_absolute_difference_as_percent_of_the_mean_size": 9.8, "mean_absolute_difference_in_changes_between_members_as_percent_of_their_mean_size": 22.6}}}, {"quantity": "the mean energy at that hop's top, against the guest's element, in eV", "methods_and_checks": ["Plane-wave PAW DFT, on paths that a learned potential proposed, in cells of 100 to 120 atoms that learned potentials quenched. The other methods are single points on them, and PBEsol's and RPBE's are scaled to their own volumes. This missed its check. It rests on three loose measurements of Cu's activation energy, with a mark of 25% on average. The last probably includes the energy of solution, and our mean top over the element is 58% under it. We found no value that we could use for amorphous Ta–N, Ta–Si–N, Ti–Si–N, W–N or a carbide. In 32 scored cases in metallic glasses the same barrier was on average 53% off, and too low in all. So these single hops' barriers and rates shouldn't be taken for those of long-range diffusion. No solution energy was checked. Sites differ, so in nitrides and carbides a case's mean solution energy has a standard error of about 0.24 eV (34% of its typical size), and its mean barrier one of 0.23 eV (18%). In other hosts those are 0.16 eV (26%) and 0.18 eV (16%)."], "members": [{"member": "amorphous W₄N", "note": "Its record has doubts on 1 of 6 places.", "r²SCAN": 1.9, "PBEsol": 1.89, "RPBE": 1.85}, {"member": "amorphous W₂N", "note": "In 2 of 6 places it took a host atom's site. Its record has doubts on 4 of 6 places.", "r²SCAN": 1.82, "PBEsol": 1.62, "RPBE": 1.75}, {"member": "amorphous WN", "note": "In 1 of 6 places it took a host atom's site. Its record has doubts on 2 of 6 places.", "r²SCAN": 0.67, "PBEsol": 0.52, "RPBE": 0.88}], "agreement": {"all methods": {"on_each_member's_sign": {"agree": 3, "disagree": 0}, "on_each_pair's_order": {"agree": 3, "disagree": 0}}, "PBEsol against r²SCAN": {"on_each_member's_sign": {"agree": 3, "disagree": 0}, "on_each_pair's_order": {"agree": 3, "disagree": 0}, "mean_difference": -0.12, "mean_absolute_difference_as_percent_of_the_mean_size": 8.2, "mean_absolute_difference_in_changes_between_members_as_percent_of_their_mean_size": 15.4}, "RPBE against r²SCAN": {"on_each_member's_sign": {"agree": 3, "disagree": 0}, "on_each_pair's_order": {"agree": 3, "disagree": 0}, "mean_difference": 0.03, "mean_absolute_difference_as_percent_of_the_mean_size": 7.5, "mean_absolute_difference_in_changes_between_members_as_percent_of_their_mean_size": 22.8}}}]}